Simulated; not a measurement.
{"conductor": "NiAl (CsCl type)", "boundary": "Σ3 (111)[1-10] symmetric tilt boundary", "disorientation_deg": 60.0, "guest": "Sn in place of Ni", "series": ["The resistance that guests add to the Σ3 (111)[1-10] symmetric tilt boundary of NiAl (CsCl type)", "The resistance that Sn adds to conductors' grain boundaries"], "method": "Landauer transmission at zero bias between two semi-infinite perfect crystals, from plane-wave PAW DFT in our DFT code, in r²SCAN, PBEsol and LAK (the meta-GGA of Lebeda, Aschebrock and Kümmel), all on one structure. The junction's potential comes from a slab of 61 atoms, with about 15 Å or more of each crystal, k-points that span 38 Å or more, a Gaussian smearing of 0.1 eV and no search for lower electronic states. Each crystal's potential comes from a bulk run of its own. The plane waves fade out smoothly around 480 eV in r²SCAN, 360 eV in PBEsol and 570 eV in LAK. The conductance per area, G, is averaged over the electrons' energies at 300 K, with the atoms at rest, and is summed over 1,426 inequivalent k-points in r²SCAN, which the program refined. With G₁ and G₂ the perfect crystals' ballistic conductances, the specific resistance is 1/G − (1/G₁ + 1/G₂)/2, a formula that takes the arriving electrons' directions to be randomised. 1 fΩ m² is 10⁻¹⁵ Ω m². Those sizes and methods are of the cell with 7.04 guests per nm². The clean boundary has the same cutoffs, in its own repeat.", "structure_found_by": "The clean boundary is flat, ordered and at 0 K. 665 trials on interatomic potentials, ranked by the learned potential PET-MAD, proposed its forms, at the crystal's own composition. r²SCAN relaxed the best in a periodic bicrystal, whose boundaries are about 14 Å apart, and this is the lowest that ended soundly, or the simplest that ties with it. It was then set between two perfect crystals at r²SCAN's lattice, which were held at the offset of that bicrystal's grains, and r²SCAN relaxed the 21 Å between them again, in a slab with about 7 Å or more of each. At 1.76 guests per nm², a learned potential proposed the guest's sites, r²SCAN relaxed 2 of them, and the lowest sound one was taken. Each denser cell starts from that site in a smaller repeat, with no new search, so it needn't be the lowest form at its coverage, and whether it would form wasn't calculated. Every cell was relaxed as a bicrystal with guests at one of its two boundaries, whose grains could part and slide, and then between perfect crystals as the clean one was. The guests are an ordered array, and not a random one. The dilute guest had no moment over 0.1 μB, so no cell has spin.", "tests": "On 15 ordered grain boundaries in 11 conductors, 25 Å of each crystal in the slab changed the resistance by at most 0.5%. Relaxing a region about 10 Å thicker around each of those boundaries changed its resistance by at most 2%. As a second code, SIESTA with TBtrans repeated 200 of our smaller ordered boundaries in PBEsol, on the same structures and by the same formula. Of those, 95 had a guest, and 183 were drawn at random. It gave no result on 2 more. Our DFT code's whole resistance differed from SIESTA's by a median 1.3%, and by at most 20%. In seven null tests, in which the guest was the host's own atom in a shaken supercell, the resistance came within 1.5% of the clean boundary's, and our margin for a real change is twice that. Without the refined run, what the guests add in the main method moved by a median 0.2% of the clean boundary's resistance, and by at most 3%, in 51 cells of 19 cases. A null test at copper's coherent twin was then 3.6% off, so without that run the margin is 7% at a boundary that reflects under a tenth.", "lab_check": "We found no usable measurement of what a known amount of an impurity adds to a boundary's resistance. On elemental metals' clean boundaries this method missed its lab check, as in earlier studies, since real polycrystals resisted up to several times as much.", "the_dilute_site": {"about": "In r²SCAN, PBEsol and RPBE, on r²SCAN's structures, scaled to each method's lattice, at a fixed length and at 0 K. A negative energy favours the boundary over the guest's lowest such site in the bulk. In 20 tests, twice the area moved such an energy by about 0.04 eV on average (3 to 6% of the mean size), and by 0.2 eV at most. The lab check above isn't of these energies.", "sort": "in place of Ni", "distance_from_the_boundary's_plane_A": 1.0, "segregation_energy_eV": {"r²SCAN": -1.37, "PBEsol": -1.28, "RPBE": -1.23}}, "by_coverage": [{"guests_per_nm2": 1.76, "guests'_spacing_along_their_rows_and_between_those_A": [8.1, 7.0], "doubts": ["Some of these results are doubtful; see the notes after them."], "results": {"r²SCAN": {"specific_resistance_fOhm_m2": 0.828, "conductance_per_fOhm_m2": 0.5703, "perfect_crystal's_ballistic_conductance_per_fOhm_m2": 1.08, "percent_of_channels_reflected": 47.2, "program's_estimate_of_the_k_sum's_error_in_the_conductance_percent": 0.8}, "PBEsol": {"specific_resistance_fOhm_m2": 0.803, "conductance_per_fOhm_m2": 0.5798, "perfect_crystal's_ballistic_conductance_per_fOhm_m2": 1.09, "percent_of_channels_reflected": 46.6, "program's_estimate_of_the_k_sum's_error_in_the_conductance_percent": 0.7}, "LAK": {"specific_resistance_fOhm_m2": 0.84, "conductance_per_fOhm_m2": 0.5661, "perfect_crystal's_ballistic_conductance_per_fOhm_m2": 1.08, "percent_of_channels_reflected": 47.5, "program's_estimate_of_the_k_sum's_error_in_the_conductance_percent": 0.7}}, "clean_boundary's_specific_resistance_fOhm_m2": {"r²SCAN": 0.7, "PBEsol": 0.679, "LAK": 0.718}, "added_resistance_fOhm_m2": {"r²SCAN": 0.129, "PBEsol": 0.124, "LAK": 0.122}, "added_as_percent_of_the_clean": {"r²SCAN": 18, "PBEsol": 18, "LAK": 17}, "agreement": "All 3 methods with a value have it raise the resistance, by 17% to 18%.", "in_r²SCAN": {"guest's_neighbours_within_1.25_times_its_shortest_bonds_A": {"Ni": [2.37, 2.75, 2.75, 2.75], "Al": [2.69, 2.69, 2.69, 2.71, 2.86, 2.86, 2.86]}, "widening_over_the_clean_boundary_A": 0.2, "grains'_slide_from_the_start_A": 0.0, "largest_change_in_a_distance_under_3.5_A_from_the_start_A": 0.05, "guest's_Bader_charge_e": -1.08}, "notes_on_the_results": {"doubts": ["In r²SCAN and PBEsol and LAK this cell or the clean one lacks the second, refined self-consistent run, so their difference is less sure."]}}, {"guests_per_nm2": 3.52, "guests'_spacing_along_their_rows_and_between_those_A": [4.0, 7.0], "doubts": ["Some of these results are doubtful; see the notes after them."], "results": {"r²SCAN": {"specific_resistance_fOhm_m2": 1.12, "conductance_per_fOhm_m2": 0.4894, "perfect_crystal's_ballistic_conductance_per_fOhm_m2": 1.08, "percent_of_channels_reflected": 54.7, "program's_estimate_of_the_k_sum's_error_in_the_conductance_percent": 0.8}, "PBEsol": {"specific_resistance_fOhm_m2": 1.08, "conductance_per_fOhm_m2": 0.4996, "perfect_crystal's_ballistic_conductance_per_fOhm_m2": 1.08, "percent_of_channels_reflected": 53.9, "program's_estimate_of_the_k_sum's_error_in_the_conductance_percent": 0.8}, "LAK": {"specific_resistance_fOhm_m2": 1.15, "conductance_per_fOhm_m2": 0.4826, "perfect_crystal's_ballistic_conductance_per_fOhm_m2": 1.08, "percent_of_channels_reflected": 55.3, "program's_estimate_of_the_k_sum's_error_in_the_conductance_percent": 0.8}}, "clean_boundary's_specific_resistance_fOhm_m2": {"r²SCAN": 0.7, "PBEsol": 0.679, "LAK": 0.718}, "added_resistance_fOhm_m2": {"r²SCAN": 0.419, "PBEsol": 0.4, "LAK": 0.428}, "added_as_percent_of_the_clean": {"r²SCAN": 60, "PBEsol": 59, "LAK": 60}, "agreement": "All 3 methods with a value have it raise the resistance, by 59% to 60%.", "in_r²SCAN": {"guest's_neighbours_within_1.25_times_its_shortest_bonds_A": {"Ni": [2.4, 2.66, 2.66, 3.08], "Al": [2.72, 2.74, 2.74, 2.81, 2.81, 2.89, 2.89]}, "widening_over_the_clean_boundary_A": 0.46, "grains'_slide_from_the_start_A": 0.27, "largest_change_in_a_distance_under_3.5_A_from_the_start_A": 0.35, "guest's_Bader_charge_e": -0.84}, "notes_on_the_results": {"doubts": ["In r²SCAN and PBEsol and LAK this cell or the clean one lacks the second, refined self-consistent run, so their difference is less sure."]}}, {"guests_per_nm2": 7.04, "guests'_spacing_along_their_rows_and_between_those_A": [4.0, 3.5], "doubts": ["Some of these results are doubtful; see the notes after them."], "results": {"r²SCAN": {"specific_resistance_fOhm_m2": 1.16, "conductance_per_fOhm_m2": 0.4801, "perfect_crystal's_ballistic_conductance_per_fOhm_m2": 1.08, "percent_of_channels_reflected": 55.5, "program's_estimate_of_the_k_sum's_error_in_the_conductance_percent": 0.6}, "PBEsol": {"specific_resistance_fOhm_m2": 1.1, "conductance_per_fOhm_m2": 0.4942, "perfect_crystal's_ballistic_conductance_per_fOhm_m2": 1.08, "percent_of_channels_reflected": 54.4, "program's_estimate_of_the_k_sum's_error_in_the_conductance_percent": 0.7}, "LAK": {"specific_resistance_fOhm_m2": 1.2, "conductance_per_fOhm_m2": 0.4701, "perfect_crystal's_ballistic_conductance_per_fOhm_m2": 1.08, "percent_of_channels_reflected": 56.4, "program's_estimate_of_the_k_sum's_error_in_the_conductance_percent": 0.6}}, "clean_boundary's_specific_resistance_fOhm_m2": {"r²SCAN": 0.7, "PBEsol": 0.679, "LAK": 0.718}, "added_resistance_fOhm_m2": {"r²SCAN": 0.457, "PBEsol": 0.422, "LAK": 0.482}, "added_as_percent_of_the_clean": {"r²SCAN": 65, "PBEsol": 62, "LAK": 67}, "agreement": "All 3 methods with a value have it raise the resistance, by 62% to 67%.", "in_r²SCAN": {"guest's_neighbours_within_1.25_times_its_shortest_bonds_A": {"Ni": [2.53, 2.53, 2.53, 2.55], "Al": [2.87, 2.87, 2.87, 2.9, 2.9, 2.9]}, "widening_over_the_clean_boundary_A": 1.18, "grains'_slide_from_the_start_A": 0.02, "largest_change_in_a_distance_under_3.5_A_from_the_start_A": 1.06, "guest's_Bader_charge_e": -0.12}, "notes_on_the_results": {"doubts": ["From its start at the searched site the grains slid by 0.0 Å, and neighbours' distances changed by up to 1.1 Å. So the boundary has changed its form, and the added resistance includes that.", "In r²SCAN and PBEsol and LAK this cell or the clean one lacks the second, refined self-consistent run, so their difference is less sure."]}}], "the_boundary": {"about": "In r²SCAN, for the clean boundary in the periodic bicrystal. A bond joins unlike atoms within 3.1 Å. An atom is disturbed if its neighbours lie, as a root mean square, over a tenth of the shortest bond from their places in either grain.", "lattice_constants_A": [2.864, 2.864, 2.864], "energy_J_m2": 0.834, "excess_volume_A3_per_A2": 0.34, "repeat's_area_A2": 14.2, "the_boundary's_plane_is": "a mirror", "disturbed_atoms_per_nm2": 35.2, "net_bonds_missing_per_nm2": 14.1, "shortest_distances_A": {"bicrystal": {"Al–Al": 2.83, "Al–Ni": 2.34, "Ni–Ni": 2.36}, "bulk": {"Al–Al": 2.86, "Al–Ni": 2.48, "Ni–Ni": 2.86}}}, "structure_at_7.04_guests_per_nm2": {"guest's_place_among_the_atoms_between_counted_from_0": 11, "repeat_in_the_plane_A": [[4.05, 0.0, 0.0], [2.025, 3.5074, 0.0]], "lower_crystal": {"fills_the_heights_below_A": 2.993, "vectors_A": [[-2.025, 3.5074, 0.0], [-4.05, 0.0, 0.0], [-2.025, 1.1691, 1.6534]], "atoms_A": [["Ni", 3.039, 1.758, 4.232], ["Al", 3.039, 1.758, 6.713]]}, "atoms_between_A": [["Al", 5.064, 2.927, 3.401], ["Ni", 3.04, 1.758, 4.207], ["Al", 1.015, 0.589, 5.068], ["Ni", 5.065, 2.927, 5.869], ["Al", 3.041, 1.758, 6.671], ["Ni", 1.016, 0.59, 7.593], ["Al", 5.066, 2.928, 8.36], ["Ni", 3.041, 1.759, 9.106], ["Al", 1.017, 0.59, 10.025], ["Al", 3.048, 1.762, 11.492], ["Ni", 5.075, 2.931, 12.24], ["Sn", 1.025, 0.593, 13.211], ["Al", 5.076, 2.931, 14.87], ["Ni", 1.026, 0.593, 15.762], ["Al", 3.051, 1.762, 16.509], ["Ni", 5.076, 2.931, 17.3], ["Al", 1.026, 0.593, 18.192], ["Ni", 3.051, 1.762, 18.993], ["Al", 5.076, 2.932, 19.814], ["Ni", 1.026, 0.593, 20.657], ["Al", 3.052, 1.762, 21.47], ["Ni", 5.077, 2.932, 22.302], ["Al", 1.027, 0.593, 23.122], ["Ni", 3.052, 1.763, 23.946], ["Al", 5.077, 2.932, 24.776]], "upper_crystal": {"fills_the_heights_above_A": 25.183, "vectors_A": [[2.025, -3.5074, 0.0], [4.05, 0.0, 0.0], [2.025, -1.1691, 1.6534]], "atoms_A": [["Ni", 3.052, 1.763, 18.983], ["Al", 3.052, 1.763, 21.463]]}}, "run_times": ["r²SCAN relaxation between two leads, in our DFT code, 2 runs (41 atoms): 14 to 179 s each on 16 vCPUs (AMD EPYC, Intel Xeon).", "r²SCAN relaxation of a bicrystal and its third vector, in our DFT code, 2 runs (128 atoms): 12 to 254 s each on 32 vCPUs (AMD EPYC, Intel Xeon).", "r²SCAN relaxation between two leads, in our DFT code, 2 runs (82 to 156 atoms): 96 to 165 s each on 32 vCPUs (AMD EPYC).", "r²SCAN transmission in our DFT code, 2 runs (122 to 236 atoms): 77 to 197 s each on one H100.", "PBEsol transmission in our DFT code, 2 runs (122 to 236 atoms): 71 to 161 s each on one H100.", "LAK transmission in our DFT code, 2 runs (122 to 236 atoms): 116 to 387 s each on one H100.", "r²SCAN transmission in our DFT code, 2 runs (61 atoms): 159 to 1,774 s each on 16 vCPUs (Intel Xeon, Intel Xeon 6975P-C).", "PBEsol transmission in our DFT code, 2 runs (61 atoms): 201 to 353 s each on 16 vCPUs (AMD EPYC, Intel Xeon).", "LAK transmission in our DFT code, 2 runs (61 atoms): 148 to 559 s each on 16 vCPUs (AMD EPYC).", "r²SCAN relaxation of a bicrystal and its third vector, in our DFT code, 4 runs (32 to 64 atoms): 16 to 229 s each on 16 vCPUs (Intel Xeon)."]}